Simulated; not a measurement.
{"formula": "Ca2InNbO6", "space_group": "P2_1/c", "property": "band gap under pressure", "method": {"name": "r²SCAN, from cells of slightly less and more volume with the shape and atoms relaxed, at 0 K", "program": "dft", "known_error": "In our tests of r²SCAN on nine mostly stiff crystals without moments, the gap's dE/d ln V was on average 1.0 eV from the measured one and its dE/dP 7 meV per GPa, though a soft crystal's error per GPa can be many times that."}, "notes": ["The remaining notes are on the crystal's structure and ground state.", "In a wide-gap oxide of Ti, V, Nb, Ta, Mo or W, the gap in r²SCAN is typically 0 to 15% below the measured edge of absorption, by our tests."], "values": {"gap_slope_with_pressure_meV_per_GPa": 25.0, "gap_slope_with_log_volume_eV": -4.05, "least_direct_gap_slope_with_log_volume_eV": -4.08, "hydrostatic_bulk_modulus_GPa": 162}, "structure": {"cell": {"a": 5.512, "b": 5.722, "c": 9.634, "beta": 124.74}, "sites": [["Ca", "4e", 0.2327, 0.0552, 0.7473], ["In", "2a", 0, 0, 0], ["Nb", "2d", 0.5, 0, 0.5], ["O", "4e", 0.1564, 0.1897, 0.4486], ["O", "4e", 0.2547, 0.7123, 0.4403], ["O", "4e", 0.3669, 0.0407, 0.2609]], "relaxed_in": "r²SCAN", "starting_structure": "a calculated one from the Open Quantum Materials Database"}, "ground_state": {"method": "r²SCAN", "program": "dft", "energy_above_hull_meV_per_atom": 0, "band_gap_eV": 4.04, "magnetic_order": "none"}, "notes_on_the_results": {"notes": ["With 2% less and more volume (steps of 0.02 in ln V), and the shape and atoms relaxed, the pressure changes by +3.37 and −3.10 GPa, which is a bulk modulus of 162 GPa. Each 1% of volume changes a by 0.36%, b by 0.27% and c by 0.38%, and the angles too.", "The r²SCAN gap changes by +78 meV when squeezed and by −84 meV when stretched, so dE/d ln V is −4.05 eV and dE/dP is 25.0 meV per GPa.", "The least direct gap changes by +78 meV when squeezed and by −85 meV when stretched, so its dE/d ln V is −4.08 eV and its dE/dP is 25.2 meV per GPa."]}, "run_times": {"this_property": ["r²SCAN relaxation in a fixed cell, 9 runs (20 atoms, 150 k-points): from 12 s (1 step) to 24 s (4 steps) on 16 vCPUs (AMD EPYC), summing to 2.9 min.", "r²SCAN single point with band energies, 3 runs (20 atoms, 36 k-points, bands at 61 k-points): 11 to 13 s each on 16 vCPUs (AMD EPYC), summing to 36 s.", "Together these used 55 vCPU-minutes."]}}